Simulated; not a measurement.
{"formula": "Na2AgUS4", "space_group": "P2/m", "property": "refractive index and optical absorption", "method": {"name": "r²SCAN by independent particles, moved to HSE06's gap, without excitons, local fields, phonons or spin–orbit coupling", "program": "dft", "known_error": "We have no test on magnets, and in our tests on 54 other crystals with direct gaps over 1.2 eV, it missed the refractive index measured below the gap by 3% on average."}, "notes": ["Spin–orbit coupling, which is left out, splits a partly filled f shell, and may change the gap and this spectrum markedly.", "The onsets share the error of HSE06's gap. We have no test on such magnets, and in our tests on four magnetic dioxides of actinides HSE06 missed the measured gap by 0.3 eV on average.", "The remaining notes are on the crystal's structure and ground state.", "A partly filled 5f shell has several states in r²SCAN, and a calculation can end in one that is up to 0.1 eV per atom above the lowest, with another gap and another ranking of the magnetic orders.", "The ground state's moments on uranium are the spins alone, without the orbital moments that spin–orbit coupling brings. The real moments on uranium, and their order, may be quite different, or they may vanish.", "r²SCAN puts the filled 5f levels of uranium too high and the empty ones too low, so the real gap may be much wider than r²SCAN's.", "The ground state's two gaps alone don't show whether spin–orbit coupling has inverted the bands.", "With spin–orbit coupling a gap in r²SCAN is usually too narrow, unless the bands are inverted, so it needn't be nearer the real one than the gap without.", "r²SCAN can choose the wrong magnetic order, or give one to a crystal that really has none."], "caution": "Some of these results are doubtful; see the notes after them.", "structure": {"cell": {"a": 6.497, "b": 4.041, "c": 6.979, "beta": 107.93}, "sites": [["Na", "1a", 0, 0, 0], ["Na", "1e", 0.5, 0.5, 0], ["Ag", "1f", 0, 0.5, 0.5], ["U", "1g", 0.5, 0, 0.5], ["S", "2m", 0.2648, 0, 0.7316], ["S", "2n", 0.2681, 0.5, 0.2761]], "relaxed_in": "r²SCAN", "starting_structure": "a calculated one from the Alexandria database"}, "values": {"refractive_index_at_long_wavelengths": 2.58, "electronic_permittivity": 6.64, "refractive_index_at_589_nm": 3.06, "refractive_index_at_589_nm_by_polarisation": {"nearly perpendicular to the ab plane": 2.57, "along b": 3.01, "at 9° from a": 3.57}, "birefringence_at_long_wavelengths": 0.535, "birefringence_at_589_nm": 0.994, "abbe_number": null, "onset_of_direct_absorption_at_1_per_μm_eV": 1.28, "onset_above_band_gap_eV": 0.1, "onset_of_direct_absorption_at_10_per_μm_eV": 2.13, "direct_absorption_at_589_nm_per_μm": 8.3, "efficiency_of_an_ideal_solar_cell_0.5_μm_thick_by_direct_absorption_percent": 28.7}, "ground_state": {"method": "r²SCAN", "program": "dft", "energy_above_hull_meV_per_atom": 29, "magnetic_order": "antiferromagnetic"}, "notes_on_the_results": {"notes": ["Every transition is moved up by 0.92 eV, which makes the least direct gap 1.28 eV, as in HSE06. The band gap in HSE06 is 1.18 eV, and without phonons nothing is absorbed between the two.", "The transition across r²SCAN's least direct gap is weak: its Kane energy 2|p|²/m is 0.06 eV, as a mean over polarisations. No transition at that point up to 3.0 eV higher has a mean Kane energy of 1 eV.", "Some polarisation reaches 1 per μm at 1.28 eV, and at 2.07 eV all of them do, a spread of 0.79 eV. The first polarisation lies at 12° from a and the last nearly perpendicular to the ab plane, 70° apart.", "Up to 8 eV, the mean ε₂, smoothed by 0.1 eV, has 6 peaks, of which the lowest in energy and the most prominent are 1.8 at 1.5 eV, 5.1 at 2.4 eV, 5.7 at 5.1 eV and 7.0 at 7.6 eV.", "Light of 589 nm lies above the direct gap, so the index there is the real part of a complex one, which we haven't tested and which can change fast with the wavelength. The mean index doesn't rise from 656 nm to 486, where it is 2.96 and 2.15, so it has no Abbe number.", "Sunlight (AM1.5G) offers 40.8 mA/cm² above the band gap of 1.18 eV, of which a film 500 nm thick on a mirror, with no reflection at its front, absorbs 35.2 by direct transitions. With only the radiative loss of a perfect absorber with that gap, a film's efficiency would be 28.7%. That is as uncertain as the absorption near the edge.", "The shift exceeds the gap that it corrects, so the strength of the absorption near the edge is uncertain. Where that absorption is strong, the index is uncertain too, even at long wavelengths. In a magnet one shift for all transitions is crude, and those within an ion's own shell, which colour many such crystals, are missing. With uranium, spin–orbit coupling could lower the edge by anything from almost nothing to about 1.2 eV, and no value from this spectrum is corrected for that. If p, d or f levels of uranium form a band edge, spin–orbit coupling mixes them, which can brighten a weak or forbidden transition, though not one that parity forbids, and can shrink the spread between polarisations. r²SCAN misplaces the f levels of uranium, so the transitions from or to them are unreliable."]}, "run_times": {"this_property": ["HSE06 single point with band energies, 2 runs (16 atoms, 24 k-points, bands at 6 k-points, spin-polarised): 8.0 to 19 min each on 16 vCPUs (Intel Xeon).", "PBEsol+U single point, 3 runs (16 atoms, 8 k-points, spin-polarised): 25 s to 2.8 min each on 4 vCPUs (Intel Xeon), summing to 3.8 min.", "PBEsol+U search for the lowest filling of the orbitals (16 atoms, 8 k-points, spin-polarised, light settings): 4.6 min on 4 vCPUs (Intel Xeon).", "r²SCAN single point with independent-particle optics, 2 runs (16 atoms, 240 k-points, spin-polarised): 96 s (1 k-point for the optics, 44 empty bands) and 34 min (90 empty bands, k·p interpolation between the k-points) on 16 vCPUs (Intel Xeon).", "Together these used 17 vCPU-hours."]}}